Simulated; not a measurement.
{"material": "amorphous Hf₀.₈Ca₀.₂O₁.₈ on 4H-SiC", "family": "amorphous insulators on GaN and silicon carbide", "design": {"channel": "4H-SiC", "host": "Hf", "guest": "Ca", "share": 0.2, "nitrogen": 0}, "what": "one cell of amorphous Hf₀.₈Ca₀.₂O₁.₈", "formula": "Ca7Hf28O63", "method": "Quenched from the melt with the learned potential PET-MAD, which also gave the vibrations, and relaxed with its cell in r²SCAN (our DFT code). The gap with vibrations is from one snapshot, so its difference from the gap at rest is noisy. A gap is at Γ. It passes over one filled level for every 20 anions, and up to as many empty ones that are spread over fewer than ten atoms. The optical permittivity is from r²SCAN in VASP.", "check_against_measurements": {"summary": "Barriers for holes were compared with 18 photoemission values from three groups, mostly of simple oxides on GaN. A change of insulator within one group's values was 0.63 eV off, against 1.03 eV for predicting no change, but among the metal oxides alone it was hardly better than predicting no change. Barriers for electrons failed the same check (1.6 eV off, no better than no change), and oxynitrides, the interface's own dipole and the other properties are unchecked.", "properties": {"barrier for holes": {"bar": "missed, with an error in a change of 0.63 eV, where 0.5 was allowed and predicting no change gives 1.03", "least_change_taken_as_resolved": "0.65 eV"}}, "failed": {"barrier for electrons": "an error in a change of 1.63 eV, against a bar of 0.50 and 1.60 for predicting no change"}}, "known_limit": "Against 12 measured cases on GaN and SiC, ten of this method's conduction edges were within about 0.8 eV, as often high as low. MgO's was about 3 eV too low, and that of an oxide of Al and Ti 1.5 eV too high. So a change in the barrier for electrons between insulators was no better than predicting none.", "caveats": ["By our own rule, a cell is partly crystallised if its cations' strongest Bragg peak is over half a perfect crystal's. Glassy ones have 0.15 to 0.4 of it, and some lie between.", "The hybrid's gaps of these glasses can miss those of real films by about 2 eV either way. Silica's is 9.9 eV against a measured 8.9 (Afanas'ev and Stesmans, 2000), and MgO's barriers on GaN are 2.3 eV for holes and 0.1 for electrons, against a measured 1.2 and 2.8 (Supardan and colleagues, 2019)."], "quench_ps": 13.8, "partly_crystallised": false, "density_g_cm3": 7.852, "optical_permittivity_zz": 3.851, "gap_ev": {"r2scan": 4.708, "hse06": 5.777, "dielectric_dependent_pbe0": 6.618, "dielectric_dependent_pbe0_with_vibrations": 6.35}, "cations": {"Ca": {"anions_around": 6.143, "median_bond_angstrom": 2.365}, "Hf": {"anions_around": 6.214, "median_bond_angstrom": 2.096}}, "largest_force_left_ev_angstrom": 0.021, "structure_from_learned_potential": {"lattice_angstrom": [[10.993, 0.0, 0.0], [0.0, 10.993, 0.0], [0.0, 0.0, 10.993]], "sites_fractional": [["O", 0.1605, 0.3596, 0.62], ["Hf", 0.8309, 0.3529, 0.5101], ["Ca", 0.0713, 0.5515, 0.6353], ["O", 0.7272, 0.7379, 0.1088], ["Hf", 0.2271, 0.4954, 0.8644], ["Hf", 0.6776, 0.2647, 0.7457], ["O", 0.05, 0.9528, 0.5931], ["O", 0.402, 0.7342, 0.2993], ["Hf", 0.6836, 0.847, 0.7695], ["O", 0.8966, 0.6627, 0.6732], ["O", 0.799, 0.5521, 0.9174], ["O", 0.089, 0.7104, 0.4993], ["O", 0.5856, 0.4432, 0.0574], ["O", 0.8034, 0.9119, 0.6312], ["Hf", 0.6511, 0.6523, 0.4532], ["Hf", 0.3112, 0.6783, 0.1411], ["O", 0.2545, 0.0643, 0.7058], ["O", 0.1567, 0.1059, 0.1236], ["O", 0.0868, 0.4281, 0.2515], ["Ca", 0.9718, 0.2371, 0.1615], ["O", 0.0737, 0.13, 0.8696], ["Hf", 0.6771, 0.3491, 0.2014], ["O", 0.0232, 0.8733, 0.1305], ["O", 0.4104, 0.5177, 0.888], ["O", 0.9378, 0.2052, 0.5851], ["O", 0.4096, 0.0869, 0.5554], ["O", 0.4696, 0.7125, 0.0432], ["O", 0.5227, 0.3061, 0.3001], ["O", 0.6161, 0.961, 0.9231], ["Hf", 0.7423, 0.5573, 0.7321], ["O", 0.6297, 0.6839, 0.8498], ["Hf", 0.1627, 0.945, 0.2035], ["O", 0.8333, 0.7126, 0.4164], ["Hf", 0.6296, 0.6167, 0.0172], ["O", 0.108, 0.3333, 0.024], ["O", 0.365, 0.5151, 0.2138], ["O", 0.6914, 0.2031, 0.5723], ["Hf", 0.3057, 0.2492, 0.645], ["Ca", 0.9548, 0.0025, 0.7712], ["O", 0.7071, 0.1771, 0.1465], ["O", 0.6208, 0.2403, 0.9254], ["Hf", 0.2337, 0.9918, 0.5245], ["Hf", 0.4726, 0.3513, 0.9155], ["O", 0.4745, 0.2174, 0.7537], ["Hf", 0.6757, 0.0247, 0.5215], ["Hf", 0.44, 0.4637, 0.3777], ["O", 0.8299, 0.9852, 0.0743], ["Hf", 0.2149, 0.1728, 0.964], ["O", 0.0405, 0.4813, 0.839], ["O", 0.7251, 0.5047, 0.5442], ["Hf", 0.7225, 0.0975, 0.9791], ["Hf", 0.9841, 0.0839, 0.4614], ["O", 0.6089, 0.5316, 0.3176], ["O", 0.823, 0.3807, 0.7122], ["O", 0.5683, 0.0674, 0.3751], ["O", 0.3662, 0.0544, 0.9334], ["Hf", 0.4159, 0.1821, 0.3881], ["Hf", 0.2364, 0.395, 0.1535], ["O", 0.2845, 0.2988, 0.3061], ["Hf", 0.4517, 0.8967, 0.0027], ["O", 0.5272, 0.9328, 0.1688], ["O", 0.6016, 0.4328, 0.7718], ["Hf", 0.1345, 0.3467, 0.4242], ["O", 0.1779, 0.7174, 0.2693], ["Ca", 0.9927, 0.6074, 0.3048], ["O", 0.3266, 0.0206, 0.3326], ["Hf", 0.2633, 0.6891, 0.4314], ["Ca", 0.7175, 0.9841, 0.2407], ["O", 0.2088, 0.559, 0.0395], ["Ca", 0.444, 0.653, 0.7216], ["Hf", 0.4664, 0.8979, 0.3367], ["Hf", 0.9262, 0.7876, 0.5499], ["O", 0.4098, 0.3269, 0.5131], ["O", 0.0194, 0.2169, 0.3498], ["O", 0.9613, 0.6427, 0.0929], ["O", 0.4639, 0.606, 0.4977], ["Hf", 0.9485, 0.4928, 0.0025], ["O", 0.5944, 0.986, 0.6812], ["O", 0.2769, 0.3154, 0.8253], ["Hf", 0.88, 0.8076, 0.0408], ["O", 0.2487, 0.509, 0.4356], ["O", 0.3364, 0.8424, 0.5094], ["O", 0.8267, 0.0162, 0.4116], ["O", 0.2014, 0.174, 0.4946], ["Ca", 0.0052, 0.288, 0.7619], ["O", 0.7843, 0.3276, 0.343], ["O", 0.9812, 0.4492, 0.4743], ["O", 0.8451, 0.8474, 0.8652], ["O", 0.8087, 0.1463, 0.8256], ["O", 0.4396, 0.8526, 0.8132], ["O", 0.2902, 0.8616, 0.0939], ["O", 0.1066, 0.965, 0.3769], ["Hf", 0.4277, 0.0284, 0.7538], ["O", 0.6517, 0.7074, 0.6391], ["O", 0.2431, 0.6079, 0.7314], ["O", 0.8443, 0.3875, 0.104], ["O", 0.3533, 0.294, 0.0452], ["O", 0.6172, 0.8463, 0.4277]]}, "structure_after_r2scan": {"lattice_angstrom": [[10.828, -0.284, 0.222], [-0.284, 10.893, -0.092], [0.222, -0.092, 11.284]], "sites_fractional": [["O", 0.1618, 0.3546, 0.6277], ["Hf", 0.8228, 0.3462, 0.5051], ["Ca", 0.0758, 0.5473, 0.6477], ["O", 0.7209, 0.7048, 0.0837], ["Hf", 0.2327, 0.489, 0.8826], ["Hf", 0.6725, 0.2516, 0.7397], ["O", 0.0481, 0.9454, 0.587], ["O", 0.4012, 0.7493, 0.3005], ["Hf", 0.6775, 0.854, 0.7749], ["O", 0.8947, 0.6568, 0.6789], ["O", 0.7733, 0.5308, 0.8974], ["O", 0.0903, 0.6991, 0.5036], ["O", 0.5892, 0.4298, 0.0579], ["O", 0.8024, 0.9065, 0.6309], ["Hf", 0.653, 0.6577, 0.4525], ["Hf", 0.3168, 0.6764, 0.1468], ["O", 0.245, 0.0541, 0.7012], ["O", 0.1339, 0.0522, 0.1113], ["O", 0.1026, 0.4273, 0.2683], ["Ca", 0.9607, 0.2933, 0.1813], ["O", 0.0712, 0.1358, 0.8667], ["Hf", 0.6858, 0.3907, 0.2038], ["O", 0.9712, 0.8286, 0.1861], ["O", 0.4216, 0.5118, 0.9204], ["O", 0.9503, 0.2146, 0.5661], ["O", 0.4114, 0.0827, 0.5579], ["O", 0.4707, 0.7239, 0.0441], ["O", 0.5366, 0.3048, 0.3005], ["O", 0.6139, 0.9686, 0.9195], ["Hf", 0.7263, 0.5526, 0.7167], ["O", 0.6246, 0.6812, 0.8331], ["Hf", 0.1341, 0.9029, 0.2083], ["O", 0.8381, 0.7088, 0.4224], ["Hf", 0.6003, 0.6007, 0.9902], ["O", 0.1218, 0.3093, 0.0504], ["O", 0.3754, 0.5191, 0.2227], ["O", 0.6955, 0.1948, 0.5677], ["Hf", 0.3023, 0.2445, 0.6493], ["Ca", 0.9675, 0.995, 0.7685], ["O", 0.7542, 0.2365, 0.108], ["O", 0.6143, 0.2232, 0.9169], ["Hf", 0.2392, 0.9793, 0.5238], ["Hf", 0.4683, 0.3328, 0.9151], ["O", 0.4686, 0.2065, 0.7517], ["Hf", 0.6791, 0.0061, 0.521], ["Hf", 0.439, 0.4564, 0.3795], ["O", 0.8185, 0.0026, 0.0904], ["Hf", 0.1992, 0.1558, 0.9806], ["O", 0.0419, 0.4641, 0.86], ["O", 0.7149, 0.4971, 0.5346], ["Hf", 0.7366, 0.1058, 0.9713], ["Hf", 0.9972, 0.0803, 0.4563], ["O", 0.618, 0.5332, 0.3147], ["O", 0.8163, 0.3792, 0.6972], ["O", 0.5806, 0.0719, 0.379], ["O", 0.354, 0.0473, 0.9257], ["Hf", 0.4245, 0.1792, 0.3971], ["Hf", 0.2486, 0.386, 0.1637], ["O", 0.2989, 0.302, 0.3183], ["Hf", 0.4462, 0.9055, 0.9989], ["O", 0.537, 0.9652, 0.1479], ["O", 0.5911, 0.4173, 0.7696], ["Hf", 0.1331, 0.3409, 0.4341], ["O", 0.1753, 0.7119, 0.273], ["Ca", 0.9857, 0.5984, 0.3085], ["O", 0.345, 0.0079, 0.3479], ["Hf", 0.2683, 0.6858, 0.431], ["Ca", 0.7457, 0.0995, 0.254], ["O", 0.2109, 0.5496, 0.0565], ["Ca", 0.4288, 0.6808, 0.6916], ["Hf", 0.4926, 0.9105, 0.3077], ["Hf", 0.9311, 0.7796, 0.5547], ["O", 0.4163, 0.3249, 0.5194], ["O", 0.0351, 0.2039, 0.3359], ["O", 0.9777, 0.7074, 0.9775], ["O", 0.46, 0.6113, 0.4851], ["Hf", 0.9246, 0.5388, 0.9806], ["O", 0.5935, 0.9895, 0.6831], ["O", 0.2856, 0.3182, 0.8297], ["Hf", 0.8559, 0.8252, 0.0491], ["O", 0.2514, 0.5044, 0.4469], ["O", 0.3196, 0.8207, 0.549], ["O", 0.8322, 0.0188, 0.4125], ["O", 0.2039, 0.1669, 0.4971], ["Ca", 0.9919, 0.2833, 0.7585], ["O", 0.7916, 0.3115, 0.333], ["O", 0.9819, 0.4459, 0.4777], ["O", 0.8281, 0.8794, 0.8742], ["O", 0.8155, 0.151, 0.8134], ["O", 0.4422, 0.8493, 0.8157], ["O", 0.282, 0.852, 0.0965], ["O", 0.1169, 0.9532, 0.3777], ["Hf", 0.4173, 0.021, 0.7502], ["O", 0.646, 0.7046, 0.6288], ["O", 0.2468, 0.5984, 0.7522], ["O", 0.8652, 0.4799, 0.1454], ["O", 0.3548, 0.2746, 0.0518], ["O", 0.6152, 0.8455, 0.425]]}, "run_times": ["r²SCAN and HSE06 on the channel's crystal in our DFT code (8 atoms): 8 s on 16 vCPUs (Intel Xeon).", "melt, quench and vibrations of the glass with PET-MAD, 6 runs (98 atoms): 2,226 to 2,984 s each on 4 vCPUs (AMD EPYC).", "r²SCAN relaxation of the glass in our DFT code, 6 runs (98 atoms): 132 to 1,008 s each on 16 vCPUs (AMD EPYC, Intel Xeon).", "levels of the glass in our DFT code, once with HSE06 and twice with dielectric-dependent PBE0, 6 runs (98 atoms): 414 to 530 s each on 16 vCPUs (AMD EPYC).", "melt and quench of the insulator on the channel with PET-MAD, 10 runs (278 atoms): 1,299 to 1,849 s each on 16 vCPUs (AMD EPYC).", "r²SCAN relaxation of the stack in our DFT code, 10 runs (374 atoms): 225 to 592 s each on 16 vCPUs (AMD EPYC, Intel Xeon)."]}